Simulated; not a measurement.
{"formula": "Ba2MgC6O6N6", "space_group": "R-3", "property": "point defect", "of": {"defect": "Co on Mg's site"}, "method": {"name": "DD-RSH-CAM supercell at one k-point, with the atoms held where r²SCAN left them after a search in PBEsol, and corrected for its size", "program": "VASP 6.6.1, with our DFT code for the band gap and the permittivities, and pydefect 0.10.1 for the correction", "known_error": "Only four levels of V to Ni in semiconductors were checked, which were 0.5 eV from measured ones on average and up to 1.2."}, "notes": ["Charges from +3 to −1 were calculated, in a supercell of 84 atoms whose images lie 9.9 Å apart. There, at one mean-value k-point, away from Γ, VASP relaxed 25 defect structures with PBEsol, and then, with r²SCAN, the best at each charge that the defect held. A relaxation stops, often at its first step in the second functional, once it is predicted to gain under 4 meV more in the first or 8 meV in the second, and that gain is counted. One that runs out of steps may have up to 50 meV left. The size correction (after Kumagai and Oba) uses a static permittivity of 6.9 to 8.7 by axis.", "Where Co has a partly filled d or f shell, its levels are less sure, since its structures and spins come from semilocal functionals, and a hybrid too can misplace such a shell.", "Only the nearest neighbours are listed, so longer bonds may be left out.", "In our tests on nine oxides of Zn, Cd or main-group metals, DD-RSH-CAM's gap was always wider than the measured one, by 0.7 eV on average. So this gap may be too wide, and levels may lie nearer one edge or both than is given.", "The remaining notes are on the crystal's structure and ground state.", "The gap in r²SCAN is typically 20 to 30% too narrow, by our tests."], "caution": "Some of these results are doubtful; see the notes after them.", "values": {"host_band_gap_eV": 7.36, "stable_charges": [1, 0, -1], "transition_levels": [{"charges": "+1/0", "above_valence_band_eV": 1.45, "below_conduction_band_eV": 5.9}, {"charges": "0/-1", "above_valence_band_eV": 7.21, "below_conduction_band_eV": 0.15}]}, "structure": {"cell": {"a": 6.986, "c": 16.975}, "sites": [["Ba", "6c", 0, 0, 0.216], ["Mg", "3a", 0, 0, 0], ["C", "18f", 0.0583, 0.2121, 0.5896], ["O", "18f", 0.0265, 0.7772, 0.0778], ["N", "18f", 0.0595, 0.219, 0.4101]], "relaxed_in": "r²SCAN", "starting_structure": "a measured one from the Crystallography Open Database"}, "ground_state": {"method": "r²SCAN", "program": "our DFT code", "energy_above_hull_meV_per_atom": 2, "magnetic_order": "none"}, "notes_on_the_results": {"notes": ["VASP then ran DD-RSH-CAM on five of the defect's structures and on the perfect cell, with the atoms held. Those are the states that were stable in r²SCAN or might become so, with any other spin that lay lowest in PBEsol but that neither of the two could hold, and the hybrid hasn't tested any other charge. The valence-band top is the perfect cell's highest level, moved by r²SCAN's step from its k-point to the true top, and the gap of 7.4 eV is DD-RSH-CAM's by our DFT code. DD-RSH-CAM's share of exact exchange falls from 100% at short range to 30% at long range, which is the inverse of the crystal's electronic permittivity, and is half way between at 0.3 Å.", "As the Fermi level rises through the gap, the defect's charge goes from +1 to 0, then −1. (+1/0) lies 1.45 eV above the valence-band top and 5.90 eV below the conduction-band bottom. (0/−1) lies 7.21 eV above the valence-band top and 0.15 eV below the conduction-band bottom.", "Counting from the valence-band top, the study from r²SCAN's energies, in HSE06's gap of 5.7 eV, has (+2/+1) at 0.19 eV; (+1/0) at 1.29 eV; (0/−1) at 4.50 eV. That puts (+2/+1) 5.50 eV, (+1/0) 4.41 eV and (0/−1) 1.20 eV below HSE06's conduction-band bottom.", "At a charge of +1, with four unpaired electrons and 86% of the atoms' spin on one Co, it has 6 O at 1.98 to 2.10 Å, where Mg had 6 O at 2.12 Å. At a charge of 0, with three unpaired electrons and 96% of the atoms' spin on one Co, it has 6 O at 2.12 Å, where Mg had 6 O at 2.12 Å. At a charge of −1, with two unpaired electrons and 97% of the atoms' spin on one Co, it has 6 O at 2.20 Å, where Mg had 6 O at 2.12 Å.", "At a charge of −1, DD-RSH-CAM leaves a force of 0.7 eV/Å, net of any in the perfect cell, on an atom, so that state might gain up to some tenths of an eV by relaxing.", "In r²SCAN another spin lay about as low at a charge of +2 and +1. The hybrid may not have been run with that spin, so such a charge may be more stable than it seems here."]}, "run_times": {"this_property": ["Our DFT code, r²SCAN DFPT permittivity and Born charges with their ground state (21 atoms, 50 k-points, further k-points of its own for the field's response): 9 s on 16 vCPUs (AMD EPYC).", "Our DFT code, RPA@r²SCAN dielectric matrix at one q-point with its ground state (21 atoms, 4 k-points, 998 empty bands, 150 eV screening cutoff): 19 s on 16 vCPUs (AMD EPYC).", "Our DFT code, DD-RSH-CAM single point (21 atoms, 3×3×3 k-mesh): 35 s on 16 vCPUs (AMD EPYC).", "Our DFT code, DD-RSH-CAM's screened stand-in single point with band energies (21 atoms, 3×3×3 k-mesh, bands at 2 k-points): 38 s on 16 vCPUs (AMD EPYC).", "Our DFT code, r²SCAN single point (21 atoms, 50 k-points): 9 s on 4 vCPUs (AMD EPYC).", "Our DFT code, HSE06 single point with band energies (21 atoms, 3×3×3 k-mesh, bands at 2 k-points): 35 s on 16 vCPUs (AMD EPYC).", "Our DFT code, r²SCAN single point with band energies (21 atoms, 98 k-points, bands at 4 k-points): 12 s on 4 vCPUs (AMD EPYC).", "Our DFT code, r²SCAN DFPT Γ-point phonons, permittivity and Born charges with their ground state (21 atoms, 50 k-points, further k-points of its own for the field's response): 28 s on 16 vCPUs (AMD EPYC).", "pydefect, finite-size charge corrections, 35 runs: 2 to 4 s each on 4 vCPUs, summing to 82 s.", "Its runs, timed or not, include those on the perfect crystal, and the semilocal search for the defect's structures."]}}